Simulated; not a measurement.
{"formula": "AlVO4", "space_group": "C222_1", "property": "dielectric response", "method": {"name": "r²SCAN perturbation theory, at 0 K", "program": "dft"}, "notes": ["The indices and the reflectance, at normal incidence, hold well below the gap and above the vibrations, and the polarisability is by Clausius and Mossotti's relation.", "Tensors have x along a and y in the plane of a and b, and a Born tensor is that of the atom at its site's listed position, with a row for each direction of the field. An element's sites are numbered in the structure's order.", "The listed frequencies are harmonic, at Γ and transverse, with each degenerate set given once, and a negative one is imaginary. Stability away from Γ wasn't calculated.", "The remaining notes are on the crystal's structure and ground state.", "In our tests on thirteen oxides of pentavalent V, the gap in r²SCAN was from 13% narrower than the measured one to 30% wider, and more often wider."], "caution": "Some of these results are doubtful; see the notes after them.", "structure": {"cell": {"a": 7.933, "b": 7.932, "c": 7.922}, "sites": [["Al", "4a", 0.2389, 0, 0], ["V", "4b", 0, 0.2611, 0.25], ["O", "8c", 0.1115, 0.1377, 0.1153], ["O", "8c", 0.1344, 0.3848, 0.3618]], "relaxed_in": "r²SCAN", "starting_structure": "a calculated one from the Alexandria database"}, "values": {"static_permittivity": null, "electronic_permittivity": 2.45, "ionic_permittivity": null, "refractive_index": 1.57, "principal_refractive_indices": [1.566, 1.566, 1.566], "birefringence": 0.0, "reflectance_below_the_gap": 0.049, "electronic_polarisability_Å3_per_formula_unit": 9.7, "static_permittivity_tensor": null, "electronic_permittivity_tensor": [[2.45, 0, 0], [0, 2.45, 0], [0, 0, 2.45]], "born_charges_e": [{"site": "Al", "mean": 3.81, "tensor": [[3.82, 0, 0], [0, 3.82, -0.16], [0, 0.23, 3.81]]}, {"site": "V", "mean": 3.78, "tensor": [[3.77, 0, -0.14], [0, 3.78, 0], [0.15, 0, 3.78]]}, {"site": "O1", "mean": -1.9, "tensor": [[-1.79, 1.1, 1.11], [1.05, -1.95, -1.14], [1.07, -1.2, -1.96]]}, {"site": "O2", "mean": -1.9, "tensor": [[-2.0, -1.12, -1.1], [-1.17, -1.85, -1.08], [-1.14, -1.02, -1.83]]}], "infrared_active_frequencies_cm-1": [-22, 10, 15, 18, 185, 213, 244, 270, 277, 312, 360, 362, 363, 424, 484, 562, 563, 563, 575, 912, 912, 913, 916, 1077, 1081], "permittivity_that_each_adds": null, "other_optical_frequencies_cm-1": [49, 214, 278, 318, 321, 575, 916, 1052], "highest_polar_longitudinal_frequency_cm-1": 1084}, "ground_state": {"method": "r²SCAN", "program": "dft", "energy_above_hull_meV_per_atom": 40, "magnetic_order": "none"}, "notes_on_the_results": {"notes": ["The static permittivity is too unsure to count as a result. A polar vibration, at 22i cm⁻¹, is too near zero to tell whether the crystal would distort, since for such a vibration a real frequency under 32 cm⁻¹ can't be told from an imaginary one. From the electrons and the real vibrations alone, the static permittivity would be 4.29 along a, 4.28 along b and 4.63 along c, with a mean of 4.40.", "The lowest optical vibration's kinetic energy is 100% O, and the highest one's 89% O and 11% Al.", "By site, the lowest vibration's kinetic energy is 50% O2 and 50% O1.", "The remaining notes are on the crystal's structure and ground state.", "The crystal lies 40 meV per atom above another structure of this formula, one from the Materials Project in space group P-1."], "on_the_method": {"known_error": "In our tests against measurements, in r²SCAN, electronic permittivities under 5, in transition metals' compounds, were typically 10% off (4 crystals)."}}, "run_times": {"this_property": ["r²SCAN DFPT Γ-point phonons, permittivity and Born charges with their ground state (12 atoms, 32 k-points, further k-points of its own for the field's response): 20 s on 16 vCPUs (AMD EPYC)."]}}